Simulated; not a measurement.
{"formula": "Y2O3", "space_group": "Ia-3", "property": "sound speeds, the Debye temperature, and rough estimates of the thermal conductivity", "method": {"name": "Christoffel's equation for sound, starting from the crystal as relaxed in BEEF-vdW", "program": "VASP 6.6.1", "run_in": "BEEF-vdW", "by_quantity": ["Debye temperature, longitudinal speed of sound, transverse speed of sound: BEEF-vdW, from the elastic constants"], "in_general": "The elastic constants, from strained cells in the ground state's own method, give the speeds and the Debye temperature. Cahill's model gives the conductivity of a glass, and Slack's formula a rough one for the crystal, with no scattering calculated and the anharmonicity guessed from Poisson's ratio. In our test on 51 measured crystals, with r²SCAN's elastic constants, Slack's was typically off by a factor of 2.6, either way. The ground state's own program gives the stresses. Our own scripts fit the elastic constants to them, and apply the published formulas."}, "structure": {"cell": {"a": 10.7}, "sites": [["Y", "8a", 0, 0, 0], ["Y", "24d", 0.2823, 0, 0.25], ["O", "48e", 0.0982, 0.141, 0.6298]], "relaxed_in": "BEEF-vdW", "starting_structure": "a measured one from the Crystallography Open Database"}, "values": {"longitudinal_sound_speed_of_a_polycrystal_in_km/s": 6.62, "shear_sound_speed_of_a_polycrystal_in_km/s": 3.52, "Debye_mean_of_the_sound_speeds_in_km/s": 3.93, "highest_sound_speed_in_any_direction_in_km/s": 6.76, "lowest_sound_speed_in_any_direction_in_km/s": 3.26, "acoustic_impedance_of_a_polycrystal_in_MRayl": 32.4, "Debye_temperature_from_the_elastic_constants_in_K": 471, "least_lattice_thermal_conductivity_at_300_K_by_Cahill's_model_in_W/(m_K)": 1.04, "lattice_thermal_conductivity_at_300_K_by_Slack's_formula_in_W/(m_K)": 3.2}, "notes_on_the_results": {"notes": ["Sound, from the elastic constants by VASP's BEEF-vdW: in a polycrystal 6.62 km/s lengthwise and 3.52 in shear, from a bulk modulus of 134 GPa, a shear modulus of 60.7 GPa and a density of 4.90 g/cm³. Its acoustic impedance is 32.4 MRayl.", "The three waves' speeds in km/s are 6.44, 3.71 and 3.71 along a. Over all directions they range from 3.26 to 6.76.", "Debye temperature: 471 K, from a mean speed of 3.93 km/s, which is over the single crystal's directions and weights the slowest waves most.", "Cahill's model gives 1.04 W/(m K) at 300 K for the conductivity that its lattice would have as a glass, which is roughly the least that it could have.", "Slack's formula gives 3.2 W/(m K) at 300 K, for 40 atoms in the primitive cell and a Grüneisen parameter of 1.79, which is only guessed from Poisson's ratio, 0.30. No scattering of phonons was calculated."]}, "run_times": {"this_calculation": ["The learned potential PET-OMat, finite-difference Hessian to precondition DFT's relaxation, 3 runs (40 atoms): 8 to 16 s each on 4 vCPUs (Intel Xeon), summing to 39 s.", "VASP, BEEF-vdW relaxation in a fixed cell for the elastic constants, 3 runs (40 atoms, 32 k-points): from 6.2 min (2 steps) to 61 min (6 steps) on 32 vCPUs, summing to 1.7 h.", "Together these used 55 vCPU-hours."]}}